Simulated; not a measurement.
{"step": "AlH(CH3)2Cl* + RuCl(CO)3* → Ru(CH3)Cl(CO)3* + AlH(CH3)Cl*", "face": "RuAl(100)", "about": "Part of a network of reactions for the thermal atomic layer deposition of RuAl on itself. The slab was cut from the crystal at rev-vdW-DF2's lattice (a = 2.993 Å), and is 8.8 Å thick, with its lowest 57% of atoms held and Al outermost. In rev-vdW-DF2 it had the lowest surface energy of 8 endings of 5 low-index faces that aren't polar, each in its smallest cell, at chemical potentials midway between those of the film's equilibria with its two neighbouring solids. In rev-vdW-DF2's tests of this slab with Cl, CO and an adatom, a finer k-mesh than the energies' moved an energy of adsorption by up to 0.02 eV (0.9%), a wider cell (where the site was the same) by 0.02 eV (0.9%), and more held layers by 0.02 eV (1.2%), where the percentages are of those energies' mean size.", "method": "Plane-wave PAW DFT in our DFT code. rev-vdW-DF2 made the structures and vibrations, from starts that learned potentials proposed, and r²SCAN+rVV10, optB88-vdW and RPBE are single points on those structures. optB88-vdW is close kin to rev-vdW-DF2, so their agreement shows little, and RPBE has no dispersion, so it binds large fragments too weakly. A star marks what is adsorbed. Each fragment is alone in its cell on a clean face, where a film that grows is crowded and rough. Energies are electronic, with no zero-point energy unless they say so. The slab is Al72Ru54, with its lowest 72 atoms held, in a cell of 1.61 nm² by 27.5 Å, with a dipole correction. Its k-mesh is 2×2 shifted for structures and 3×3 for energies, which are extrapolated from a Gaussian smearing of 0.2 eV. Each energy had a search for lower electronic states. rev-vdW-DF2's also tested for a magnet, and the other methods have spin only where it found one. Wavenumbers are with the slab held still, so by the reduced mass the stretch of a bond to one of its atoms is too low, by up to about half where that atom is much the lighter. Reactants and products are each at their lowest found, and apart, from runs that aren't among those timed here. Atoms count as bonded within 1.22 times the sum of their covalent radii plus 0.1 Å, and hollows of different stacking aren't told apart.", "search": "The learned potential PET-MAD began 18 scans and 40 guesses with the bonds half made, and refined the lowest, which it also tried at 24 other places. Another learned potential climbed from 32 copies of the lowest tops. DFT tried 1 of the lowest paths, and a lower one may exist. Moves between sites and conformers are taken to be faster than the step. One calculator jumped between all these structures, which is the likely cause of any warning on its trajectory's energy.", "known_errors": ["Against 15 barriers of small molecules on Ru, Rh, Ir and NiAl, derived from measurements (three are those of functionals that match molecular beams, one of them RPBE), the mean absolute error was 0.41 eV (46% of the mean size) in rev-vdW-DF2, 0.50 (55%) in r²SCAN+rVV10, 0.35 (39%) in optB88-vdW and 0.16 (18%) in RPBE. On average rev-vdW-DF2 put the 7 from the gas 0.56 eV (77%) too low, the 5 splittings on the surface 0.29 eV (31%) too low and the 3 recombinations 0.28 eV (22%) too high. In rev-vdW-DF2, 29 differences between them of over 0.2 eV (0.87 on average) were 58% off, and 86% had the right sign. So rev-vdW-DF2 missed our pass mark (0.2 eV and 25%, with differences under 50% off and 85% right in sign). RPBE met it. Trends between faces are barely tested. No measured case had a halogen, a precursor or a large ligand, or was on Mo or a silicide.", "In all 26 whole reactions that were checked against tabulated enthalpies (of metal halides, carbonyls and RuO₄), all four methods put the way from the gaseous precursor to the film too far uphill, by a mean 1.6 to 1.9 eV a molecule (47% to 57% of the mean size). Their spread doesn't show this error, and how it's shared among the steps is unknown.", "A random 162 steps were searched again on PET-MAD alone, about three times as hard and from another seed. In rev-vdW-DF2 its top was over 0.1 eV lower (about 14% of a typical barrier) in 24, and that much higher in 11. Only 10 of the lower ones were converged saddles that lead to the products, and those were at most 0.5 eV lower.", "As a test of the program alone, VASP made r²SCAN+rVV10 single points on the same structures for 1099 steps of smaller fragments without spin. Its barriers differed from our DFT code's by a mean 0.004 eV (0.6% of their mean size), and by at most 0.03."], "outcome": "The top is a saddle that was converged on DFT's forces, with a negative curvature along its mode. DFT relaxations from its two sides gave the structures before and after it. Those could stop at 0.05 eV/Å, so either may be a shelf and no true minimum.", "top_above_the_reactants_eV": {"r²SCAN+rVV10": 2.03, "optB88-vdW": 1.7, "RPBE": 1.95}, "reaction_energy_eV": {"rev-vdW-DF2": 0.87, "r²SCAN+rVV10": 0.93, "optB88-vdW": 0.73, "RPBE": 0.52, "range": "0.41 eV, 54% of their mean size (0.20 eV without RPBE)", "signs": "agree"}, "rates": {"about": "By transition-state theory, at kT/h over the highest in free energy of the top and the two sides, with no tunnelling, diffusion or count of equivalent paths. Where two fragments meet, a constant is per site, and is to be multiplied by both coverages. The adsorbate's atoms vibrate harmonically on a rigid slab, with imaginary modes and those under 50 cm⁻¹ raised to that, which understates the entropy of what is loosely bound.", "°C": [200, 300, 400], "forward": {"rev-vdW-DF2_zero_point_change_to_the_top_eV": -0.02, "rev-vdW-DF2_prefactor_over_the_top_at_300_°C_per_s": "5.5e+11", "log10_rate_constant_per_s": {"rev-vdW-DF2": [-7.5, -4.1, -1.8], "r²SCAN+rVV10": [-9.8, -6.0, -3.4], "optB88-vdW": [-6.2, -3.1, -0.9], "RPBE": [-8.9, -5.3, -2.8], "range": [3.6, 2.9, 2.5], "range_without_RPBE": [3.6, 2.9, 2.5]}}, "backward": {"rev-vdW-DF2_zero_point_change_to_the_top_eV": -0.06, "rev-vdW-DF2_prefactor_over_the_top_at_300_°C_per_s": "1.6e+11", "log10_rate_constant_per_s": {"rev-vdW-DF2": [1.7, 3.4, 4.5], "r²SCAN+rVV10": [0.1, 2.0, 3.4], "optB88-vdW": [1.4, 3.2, 4.4], "RPBE": [-3.4, -0.8, 1.0], "range": [5.1, 4.2, 3.5], "range_without_RPBE": [1.6, 1.4, 1.1]}}}, "in_rev-vdW-DF2": {"apart": {"AlH(CH3)2Cl*": "Al to 4 Al and 1 Ru; C to 1 Al; Cl to 1 Al; H to 1 Al", "RuCl(CO)3*": "Ru to 3 Al and 1 Ru; C to 4 Al and 1 Ru; O to 2 Al; Cl to 1 Al", "AlH(CH3)Cl*": "Al to 4 Al and 1 Ru; Cl to 1 Al; H to 1 Al", "Ru(CH3)Cl(CO)3*": "Ru to 1 Al; O to 1 Al (×2); Cl to 1 Al"}, "along_the_path": {"before": {"eV_against_the_top_on_the_structures_mesh": -1.18, "parting_Al1–C2_Å": 2.06, "forming_C2–Ru12_Å": 3.76, "bonded": "Al to 4 Al and 1 Ru; C to 1 Al (×4); Cl to 1 Al (×2); H to 1 Al; Ru to 1 Al; O to 1 Al (×2)"}, "top": {"eV_against_the_top_on_the_structures_mesh": 0.0, "parting_Al1–C2_Å": 2.91, "forming_C2–Ru12_Å": 2.44, "bonded": "Al to 4 Al and 1 Ru; C to 1 Al (×3); Cl to 1 Al (×2); H to 1 Al; Ru to 1 Al; O to 1 Al (×2)"}, "after": {"eV_against_the_top_on_the_structures_mesh": -0.16, "parting_Al1–C2_Å": 3.74, "forming_C2–Ru12_Å": 2.2, "bonded": "Al to 4 Al and 1 Ru; C to 1 Al (×3); Cl to 1 Al (×2); H to 1 Al; Ru to 1 Al; O to 1 Al (×2)"}}, "at_the_top": {"bonds_to_the_slab_Å": {"Al1–Al(s)": [2.59, 2.61, 2.82, 2.84], "Al1–Ru(s)": [2.61], "C6–Al(s)": [2.33], "Cl10–Al(s)": [2.41], "H11–Al(s)": [1.77], "Ru12–Al(s)": [2.65], "C13–Al(s)": [2.46], "O14–Al(s)": [1.97], "C15–Al(s)": [2.09], "O16–Al(s)": [1.92], "Cl19–Al(s)": [2.27]}, "own_bonds_Å": {"Al1–C6": 2.1, "Al1–Cl10": 2.35, "Al1–H11": 1.74, "C2–Ru12": 2.44, "Ru12–C13": 1.78, "C13–O14": 1.24, "Ru12–C15": 2.04, "C15–O16": 1.3, "Ru12–C17": 1.94, "C17–O18": 1.16, "Ru12–Cl19": 2.63}, "bader_charge_e": -3.55, "bader_charges_e": {"Al1": 2.0, "C2": -0.41, "C6": -0.85, "Cl10": -0.88, "Ru12": 0.53, "C13": 0.42, "O14": -1.33, "C15": 0.01, "O16": -1.3, "C17": 0.9, "O18": -1.12, "Cl19": -0.76}, "work_function_eV": {"clean": 3.39, "with_it": 4.52}, "d_band_centre_of_the_bonded_atoms_when_clean_eV": -1.23, "largest_move_of_a_slab_atom_Å": 0.28, "wavenumbers_cm-1": "273i 43 51 79 82 88 107 118 123 130 145 157 172 183 192 206 214 233 235 240 248 248 279 298 343 363 383 399 427 451 456 508 519 534 558 591 655 672 690 752 793 1193 1199 1219 1305 1332 1353 1376 1384 1554 1968 2876 2938 2956 3015 3088 3096"}}, "notes": ["Whatever has over nine atoms other than H is in a wider cell than the rest. Each energy is taken against its own cell's clean slab."], "run_times": ["a search for a fragment's poses with the learned potential PET-MAD (137 atoms): 910 s on 16 vCPUs (Intel Xeon).", "a search for a step's saddles with the learned potential PET-MAD (145 atoms): 2,737 s on 16 vCPUs (AMD EPYC).", "rev-vdW-DF2 search for a saddle and its ends in our DFT code, with the learned potential PET-MAD choosing the steps, 2 runs (145 atoms): 449 to 1,573 s each on 16 vCPUs (AMD EPYC, Intel Xeon).", "rev-vdW-DF2 relaxation of a slab in our DFT code (126 atoms): 84 s on 16 vCPUs (AMD EPYC).", "rev-vdW-DF2 single point on a slab in our DFT code, with a search for lower electronic states, 3 runs (126 to 145 atoms): 52 to 465 s each on 16 vCPUs (AMD EPYC, Intel Xeon).", "r²SCAN+rVV10 single point on a slab in our DFT code, with a search for lower electronic states, 2 runs (126 to 145 atoms): 206 to 325 s each on 16 vCPUs (AMD EPYC).", "optB88-vdW single point on a slab in our DFT code, with a search for lower electronic states, 2 runs (126 to 145 atoms): 91 to 106 s each on 16 vCPUs (AMD EPYC).", "RPBE single point on a slab in our DFT code, with a search for lower electronic states, 2 runs (126 to 145 atoms): 63 to 71 s each on 16 vCPUs (AMD EPYC).", "searches for saddles and their ends with a learned potential, and not DFT (145 atoms): 32 s on one shared H100.", "rev-vdW-DF2 force constants of an adsorbate by finite differences in our DFT code, 4 runs (145 atoms): 590 to 1,895 s each on 16 vCPUs (AMD EPYC, Intel Xeon)."]}